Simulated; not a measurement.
{"formula": "Co2Ge3O8", "space_group": "C2/m", "property": "effective masses", "method": {"name": "r²SCAN+U without spin–orbit coupling or phonons, as the bare bands' conductivity masses, averaged over each edge's carriers at 300 K", "program": "The DFT code and BoltzTraP2 26.3.1"}, "notes": ["A carrier's mass is the harmonic mean over directions.", "The distance to the next band is the least at one k-point, among the states within 0.1 eV of the edge.", "The moments are held in their order, which a real crystal may have lost at 300 K. Another order, even of nearly the same energy, can halve or double a heavy mass.", "These masses can depend strongly on the U, and with the same U two codes differed by a quarter in one of our tests. Real carriers in such a crystal may hop as small polarons, which are left out.", "The remaining notes are on the crystal's structure and ground state.", "In our tests on oxides, the gap in r²SCAN with a U missed measured ones by 0.5 eV on average, and was about as often too wide as too narrow.", "r²SCAN+U can choose the wrong magnetic order, or give one to a crystal that really has none."], "caution": "Some of these results are doubtful; see the notes after them.", "values": {"electron_mass_mₑ": 0.36, "electron_masses_by_direction_mₑ": {"along b": 0.31, "at 7° from c": 0.36, "at 7° from the normal to the bc plane": 0.45}, "electron_density_of_states_mass_mₑ": 0.36, "effective_density_of_conduction_states_at_300_K_per_cm3": 5.4e+18, "distance_to_the_next_conduction_band_of_its_spin_eV": 0.69, "hole_mass_mₑ": 3.4, "hole_masses_by_direction_mₑ": {"along b": 1.4, "at 2° from a": 7.5, "at 2° from the normal to the ab plane": 29}, "hole_density_of_states_mass_mₑ": 6.0, "effective_density_of_valence_states_at_300_K_per_cm3": 3.7e+20, "distance_to_the_next_valence_band_of_its_spin_eV": 0.0}, "structure": {"cell": {"a": 9.839, "b": 5.733, "c": 4.904, "beta": 100.6}, "sites": [["Co", "4i", 0.2931, 0, 0.9173], ["Ge", "2a", 0, 0, 0], ["Ge", "4h", 0, 0.2581, 0.5], ["O", "4i", 0.0988, 0, 0.363], ["O", "4i", 0.396, 0, 0.6067], ["O", "8j", 0.1131, 0.2248, 0.8618]], "relaxed_in": "r²SCAN+U (U = 2.3 eV on Co)", "starting_structure": "a calculated one from the Alexandria database"}, "ground_state": {"method": "r²SCAN+U", "program": "dft", "energy_above_hull_meV_per_atom": 44, "magnetic_order": "antiferromagnetic"}, "notes_on_the_results": {"notes": ["The magnetic cell is twice as large as the crystal's primitive cell. That folds the bands, so the next band can be the same one, brought from another wavevector."], "on_the_method": {"known_error": "We have no test on magnets or on bands as narrow as its holes', whose masses depend strongly on the functional and the U, and whose real carriers often hop as small polarons."}}, "run_times": {"this_property": ["r²SCAN+U single point with band energies, 7 runs (26 atoms, 144 k-points, spin-polarised): from 21 s (bands at 1 k-point) to 1.7 min (bands at 259 k-points) on 16 vCPUs (AMD EPYC), summing to 6.9 min.", "BoltzTraP2, band interpolation and Boltzmann transport (26 atoms, 10 bands, 613 irreducible k-points): 49 s on 4 vCPUs (AMD EPYC).", "Together these used 1.9 vCPU-hours."]}}